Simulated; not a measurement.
{"formula": "Lu7Te", "space_group": "Cmcm", "property": "Bader charges", "method": {"name": "r²SCAN, with Bader's analysis of the density", "program": "our DFT code", "known_error": "In our tests on over 100 crystals, our DFT code's and VASP's mean charges of an element differed by 0.01 e in the median, and by about 0.3 e at most, in perchlorates, where our DFT code's match a calculation with all the electrons."}, "notes": ["Sites are numbered by element in the order of the structure's list, and are given only where an element's atoms differ by 0.05 e or more.", "A Bader charge is not an oxidation state: in a salt it's usually smaller, and in an alloy it also counts how the atoms share the space.", "Our own script averages the atoms' charges, and gives any maximum of the density on a bond between two like atoms of a non-metal or metalloid to those atoms.", "Electrons between the atoms, as in an electride, count as an atom's unless the density has a maximum there.", "The values leave out spin–orbit coupling."], "values": {"mean_charges_e": {"Lu": 0.25, "Te": -1.74}, "charges_of_unlike_sites_e": {"Lu1": 0.64, "Lu2": 0.21, "Lu3": -0.02, "Lu4": 0.36}, "mean_basin_volumes_Å3": {"Lu": 27.0, "Te": 36.0}}, "structure": {"cell": {"a": 3.74, "b": 12.182, "c": 19.732}, "sites": [["Lu", "4c", 0, 0.0631, 0.25], ["Lu", "8f", 0, 0.1435, 0.012], ["Lu", "8f", 0, 0.2537, 0.6445], ["Lu", "8f", 0, 0.482, 0.1082], ["Te", "4c", 0, 0.352, 0.25]], "relaxed_in": "r²SCAN", "starting_structure": "a measured one from the Crystallography Open Database"}, "ground_state": {"method": "r²SCAN", "program": "our DFT code", "energy_above_hull_meV_per_atom": 14, "magnetic_order": "none"}, "run_times": {"this_property": ["Our DFT code, r²SCAN single point with Bader charges (16 atoms, 216 k-points): 45 s on 16 vCPUs (AMD EPYC)."]}}